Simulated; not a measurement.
{"formula": "La3NiN", "space_group": "Pnma", "property": "relaxed structure and formation energy", "method": {"name": "r²SCAN", "program": "dft", "known_error": "On compounds other than oxides and halides in our tests, it missed measured formation enthalpies by 0.06 eV per atom and volumes by 1.6% on average. Its competing phases and elements may have used any of our builds. Put on one zero, their energies agreed within 0.13 meV per atom in nine of ten, but about one magnetic run in fifty ended in another state."}, "notes": ["A learned potential took the relaxation's first steps, and DFT finished it. No distortion of lower symmetry was looked for, except any that an order of spins or orbitals brings, so the crystal may be unstable against one.", "The hull is built from a list of measured and predicted phases of these elements, in the same method. Most of those were relaxed by a learned potential and then loosely by DFT, which in a few left the potential's cell as it was.", "In our tests the cohesive energies of 22 transition metals missed by 0.4 eV per atom on average, and a compound carries its elements' errors in proportion.", "The states at the Fermi level are averaged over about 0.1 eV.", "A label such as La1 counts that element's sites, in the structure's order.", "The formation energy is relative to double hcp La, ferromagnetic fcc Ni and N₂ molecules.", "Our list of phases has no other structure of this formula, so none was compared."], "values": {"formation_energy_eV_per_atom": -0.742, "energy_above_hull_meV_per_atom": 1, "cohesive_energy_eV_per_atom": 4.99, "band_gap_eV": 0.0, "states_at_fermi_level_per_eV_per_atom": 0.75, "unenhanced_sommerfeld_coefficient_mJ_per_K2_per_mol_of_atoms": 1.77, "density_g_per_cm3": 6.86, "volume_Å3_per_atom": 23.69, "magnetic_order": "none", "dimensions_of_bonding": 3, "is_polar": false, "nearest_neighbours_Å": {"La–N": 2.55, "La–Ni": 2.78}, "neighbours": {"La1": "2 N at 2.62 Å, 2 Ni at 2.78 and 2.98 Å and 10 La at 3.55 to 4.01 Å [1 more Ni at 4.00 Å]", "La2": "2 N at 2.55 and 2.61 Å, 3 Ni (1 at 2.87, 1 at 3.19 and 1 at 3.49 Å) and 10 La at 3.55 to 3.83 Å", "Ni": "8 La at 2.78 to 3.49 Å", "N": "6 La (2 at 2.55, 2 at 2.61 and 2 at 2.62 Å) [NLa₆ octahedron, angles 87 to 93°]"}, "lowest_mixture_of_other_formulas": [{"formula": "La4N3", "space_group": "R-3m", "share_of_atoms": 0.467, "formation_energy_eV_per_atom": -1.336, "structure_is_from": "OQMD"}, {"formula": "La7Ni3", "space_group": "P6_3mc", "share_of_atoms": 0.333, "formation_energy_eV_per_atom": -0.2, "structure_is_from": "the Materials Project"}, {"formula": "LaNi", "space_group": "Cmcm", "share_of_atoms": 0.2, "formation_energy_eV_per_atom": -0.264, "structure_is_from": "the Materials Project"}], "energy_above_that_mixture_meV_per_atom": 1}, "structure": {"cell": {"a": 7.031, "b": 9.979, "c": 6.753}, "sites": [["La", "4c", 0.0505, 0.25, 0.1065], ["La", "8d", 0.1859, 0.0579, 0.6871], ["Ni", "4c", 0.4242, 0.25, 0.9717], ["N", "4a", 0, 0, 0]], "relaxed_in": "r²SCAN", "before_relaxation": {"source": "a guess, made by putting other elements into another crystal's structure, and relaxing or resizing it with learned potentials", "space_group": "Pnma", "cell": {"a": 7.103, "b": 9.996, "c": 6.729}, "sites": [["La", "4c", 0.0419, 0.25, 0.114], ["La", "8d", 0.2001, 0.0588, 0.6995], ["Ni", "4c", 0.4313, 0.25, 0.9728], ["N", "4a", 0, 0, 0]]}}, "notes_on_the_results": {"notes": ["No lower state came from starting with parallel or opposed spins."]}, "run_times": {"relaxation_and_ground_state": ["The learned potential PET-OMat, first guess at the structure, which DFT may not use (20 atoms): 10 s on 4 vCPUs (AMD EPYC).", "r²SCAN single point, 2 runs (20 atoms): 19 s (72 k-points, light settings) and 52 s (24 k-points, spin-polarised) on 4 vCPUs (AMD EPYC).", "r²SCAN single point, 11 runs (20 atoms): from 22 s to 39 s (both of those: 72 k-points, spin-polarised, light settings) on 16 vCPUs (AMD EPYC), summing to 5.3 min.", "r²SCAN relaxation (20 atoms, 90 k-points, 7 steps): 32 s on 16 vCPUs (AMD EPYC).", "r²SCAN single point with band energies (20 atoms, 96 k-points, bands at 116 k-points): 39 s on 16 vCPUs (AMD EPYC).", "Together these used 1.8 vCPU-hours."]}}